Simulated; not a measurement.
{"formula": "Ca3WO6", "space_group": "P2_1/c", "property": "relaxed structure and ground state", "method": {"name": "PBE+U (U = 6.2 eV on W)", "program": "dft", "in_general": "The crystal is relaxed with density functional theory in a plane-wave PAW code, using PBE+U, with spin. That is PBE, a GGA functional, with Dudarev's U of 2.4 eV on V, 2.8 eV on Cr, 3.9 eV on Mn, 3.5 eV on Fe, 3.32 eV on Co, 6.2 eV on Ni, 4.38 eV on Mo and 6.2 eV on W. DFT starts from a learned potential's guess (PET-MAD or PET-OMat) where that lies near the starting structure, and from the starting structure too where the guess goes far. A few collinear magnetic orders are tried wherever a moment survives, and the relaxation keeps the starting symmetry unless such an order, or an order of the orbitals, lowers it. All this is at 0 K, for perfectly ordered crystals, without zero-point energy, spin–orbit coupling or long-range dispersion forces. Each U acts on the metal's d orbitals, made orthogonal to its neighbours' orbitals. The values are those that Wang et al. use (2021, Sci. Rep. 11, 15496), but we refitted V's, Cr's and Fe's to measured enthalpies, since theirs act on other orbitals and are too strong on these. With a U the d electrons can settle in several states. So where a magnetic ion's electrons have a choice of orbitals, or a magnet has little or no gap, the DFT code searches for the lowest state within the cell. Where its orbitals have less symmetry than the crystal, the atoms are free to follow.", "caveats": ["The reference energies of O₂, F₂, Cl₂ and each metal with a U, and most values of U, were fitted to measured formation enthalpies, which may have included this crystal's."]}, "structure": {"cell": {"a": 5.578, "b": 5.852, "c": 9.801, "beta": 124.45}, "sites": [["Ca", "2a", 0, 0, 0], ["Ca", "4e", 0.2264, 0.0556, 0.7423], ["W", "2d", 0.5, 0, 0.5], ["O", "4e", 0.1664, 0.1758, 0.45], ["O", "4e", 0.2592, 0.7256, 0.4267], ["O", "4e", 0.3921, 0.0566, 0.2761]], "relaxed_in": "PBE+U (U = 6.2 eV on W)", "starting_structure": "a measured one from the Crystallography Open Database", "before_relaxation": {"space_group": "P2_1/c", "cell": {"a": 5.552, "b": 5.81, "c": 9.728, "beta": 124.61}, "sites": [["Ca", "2a", 0, 0, 0], ["Ca", "4e", 0.2294, 0.0569, 0.7442], ["W", "2d", 0.5, 0, 0.5], ["O", "4e", 0.1676, 0.1755, 0.4505], ["O", "4e", 0.2641, 0.7248, 0.4306], ["O", "4e", 0.387, 0.0526, 0.2746]]}}, "values": {"volume_Å3_per_atom": 13.19, "density_g_per_cm3": 5.04, "formation_energy_eV_per_atom": -2.985, "band_gap_eV": 3.38, "least_direct_gap_eV": 3.63, "magnetic_order": "none"}, "measured": ["Measured at an unlisted temperature: a = 5.552 Å, b = 5.810 Å, c = 9.728 Å and β = 124.61° (Day et al., Journal of Solid State Chemistry, 2011; COD 1563081). The relaxed volume is 2.1% larger. In the measured cell, the relaxed fractional coordinates put every atom within 0.04 Å of its measured place."], "notes_on_the_results": {"notes": ["Relaxed Ca₃WO₆: space group P2_1/c, 20 atoms in the primitive cell, 13.19 Å³ per atom, 5.04 g/cm³", "Neighbours: Ca1 has 6 O (2 at 2.28 and 4 at 2.35 Å) [CaO₆ octahedron, angles 84 to 96°]. Ca2 has 8 O at 2.33 to 3.04 Å [1 more O at 3.42 Å]. W has 6 O (2 at 1.93 and 4 at 1.95 Å) [WO₆ octahedron]. O1 has 1 W at 1.93 Å and 4 Ca (2 at 2.28 to 2.35 and 2 at 2.74 to 2.78 Å). O2 has 1 W at 1.95 Å and 4 Ca (3 at 2.35 to 2.58 and 1 at 3.04 Å). O3 has 1 W at 1.95 Å and 3 Ca (1 at 2.33, 1 at 2.35 and 1 at 2.40 Å). The shortest Ca–Ca distance is 3.26 Å and Ca–W 3.33 Å.", "Formation energy: −2.985 eV per atom, from fcc Ca (space group Fm-3m), W's fitted energy and O₂'s fitted energy.", "Magnetism: no moments survive from a start with parallel spins.", "Occupations of the d shells' natural orbitals, out of 1 for each spin, with U = 6.2 eV on W: W, 0.40 × 2, 0.34, 0.33, 0.32 in both spins.", "Band gap (PBE+U): 3.38 eV, indirect, from the zone-boundary point k = (0.5, 0, 0) to Γ. The least direct gap is 3.63 eV, at Γ. Here k is in the reciprocal axes of the conventional cell."]}, "run_times": {"this_calculation": ["PBE+U single point, 2 runs (20 atoms): 14 s (36 k-points, spin-polarised) and 22 s (150 k-points) on 4 vCPUs (AMD EPYC).", "PBE+U relaxation (20 atoms, 36 k-points, 6 steps): 16 s on 4 vCPUs (AMD EPYC).", "PBE+U single point with band energies, 2 runs (20 atoms, 150 k-points): 9 s (bands at 51 k-points) and 14 s (bands at 97 k-points) on 16 vCPUs (AMD EPYC).", "PBE+U single point with band energies (20 atoms, 150 k-points, bands at 10 k-points): 15 s on 4 vCPUs (AMD EPYC).", "Together these used 11 vCPU-minutes."]}}